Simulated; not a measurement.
{"formula": "BaSr4Ni", "space_group": "C2/c", "property": "a calculation that gave no result", "of": {"calculation": "the spins' linear response", "settings": {"transition": "Curie", "functional": "r2SCAN"}}, "method": {"name": "the spins' linear response, for the crystal as relaxed in r²SCAN", "program": "dft"}, "notes": ["The remaining notes are on the crystal's structure and ground state.", "r²SCAN can give a metal moments that are too large, or that the real one lacks, and can choose the wrong order."], "structure": {"cell": {"a": 19.471, "b": 7.453, "c": 8.307, "beta": 106.62}, "sites": [["Ba", "4e", 0, 0.0851, 0.25], ["Sr", "8f", 0.1066, 0.4113, 0.9493], ["Sr", "8f", 0.2048, 0.072, 0.6624], ["Ni", "4c", 0.25, 0.25, 0]], "relaxed_in": "r²SCAN", "starting_structure": "a calculated one from the Alexandria database"}, "ground_state": {"method": "r²SCAN", "program": "dft", "energy_above_hull_meV_per_atom": 50, "magnetic_order": "ferromagnetic", "kind_of_order_is_decided_in_this_method": false}, "notes_on_the_results": {"notes": ["The calculation in r²SCAN gave no ordering temperature. The response couldn't be completed, as happens where a moment dies on the finer mesh or the state is unstable, so there are no values."]}, "run_times": {"this_calculation": ["r²SCAN single point (12 atoms, 36 k-points, spin-polarised, light settings): 41 s on 4 vCPUs (AMD EPYC).", "r²SCAN single point with exchange couplings, stopped by an error (12 atoms, 243 k-points, spin-polarised): 9.9 min on 16 vCPUs (AMD EPYC).", "Together these used 2.7 vCPU-hours."]}}